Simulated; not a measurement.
{"formula": "Hf2ON2", "space_group": "I4/mmm", "property": "point defect", "of": {"defect": "Al on Hf's site"}, "method": {"name": "HSE06 supercell at one k-point, with the atoms held where r²SCAN left them after a search in PBEsol, and corrected for its size", "program": "VASP 6.6.1, with our DFT code for the band gap and the permittivities, and pydefect 0.10.1 for the correction", "known_error": "Only two deep acceptors' levels were checked, which were 0.06 and 0.13 eV deeper than measured; it binds localised holes less deeply than our study in r²SCAN, by up to 2 eV in the widest gaps."}, "notes": ["Charges from +1 to −1 were calculated, in a supercell of 60 atoms whose images lie 10.9 Å apart. There, at one mean-value k-point, away from Γ, VASP relaxed six defect structures with PBEsol, and then, with r²SCAN, the best at each charge that the defect held. A relaxation stops, often at its first step in the second functional, once it is predicted to gain under 4 meV more in the first or 8 meV in the second, and that gain is counted. One that runs out of steps may have up to 50 meV left. The size correction (after Kumagai and Oba) uses a static permittivity of 6.4 to 15.0 by axis.", "VASP then ran HSE06 on three of the defect's structures and on the perfect cell, with the atoms held. Those are the states that were stable in r²SCAN or might become so, and the hybrid hasn't tested any other charge. The valence-band top is the perfect cell's highest level, moved by r²SCAN's step from its k-point to the true top, and the gap of 3.0 eV is HSE06's by our DFT code. These values leave out spin–orbit coupling, which hardly changes the ground state's gap.", "Only the nearest neighbours are listed, so longer bonds may be left out.", "The remaining notes are on the crystal's structure and ground state.", "The gap in r²SCAN is typically 20 to 30% too narrow, by our tests."], "caution": "Some of these results are doubtful; see the notes after them.", "structure": {"cell": {"a": 3.991, "c": 10.852}, "sites": [["Hf", "4e", 0, 0, 0.179], ["O", "2a", 0, 0, 0], ["N", "4d", 0, 0.5, 0.25]], "relaxed_in": "r²SCAN", "starting_structure": "a calculated one from the Open Quantum Materials Database"}, "values": {"host_band_gap_eV": 3.02, "stable_charges": [0, -1], "further_charges_may_be_stable": true, "transition_levels": [{"charges": "0/-1", "above_valence_band_eV": null, "below_conduction_band_eV": null}]}, "ground_state": {"method": "r²SCAN", "program": "our DFT code", "energy_above_hull_meV_per_atom": 46, "magnetic_order": "none"}, "notes_on_the_results": {"notes": ["As the Fermi level rises through the gap, the defect's charge goes from 0 to −1. (0/−1) isn't settled: at a charge of 0, the study in r²SCAN, with self-interaction taken out, traps its hole, and the hybrid binds it less than that study does, and by under 0.6 eV if at all, on a structure from that study. It isn't known whether the defect can turn positive.", "Counting from the valence-band top, the study from r²SCAN's energies, in the same gap, has (0/−1) at 0.37 eV. That study's energy at a charge of 0 isn't plain r²SCAN's, whose self-interaction tends to spread a carrier. The trapped hole's energy is taken from its orbital, as calculated in the same structure without that carrier.", "At a charge of −1, it has 1 O at 1.81 Å and 4 N at 2.07 Å, where Hf had 1 O at 1.94 Å and 4 N at 2.14 Å.", "With self-interaction taken out, the study in r²SCAN traps a hole 0.37 eV from the valence-band top, at a charge of 0. Methods can differ by half an eV or more on such a carrier, even on one structure.", "These further numbers aren't settled. A state at a charge of 0 isn't counted, since a carrier is bound less than in r²SCAN with its self-interaction taken out. If it is counted, then by HSE06's own states, at 0 and −1, (0/−1) lies 0.25 eV above the valence-band top. At a charge of 0 another structure lies 0.03 eV lower, but there a carrier has a wide orbital, which in so small a cell gains too much by exchange with itself.", "No starting structure put a second hole into the first one's distortion, so a state with two may lie lower than any here, which would deepen its level or add one.", "HSE06 often makes so wide a gap too narrow, by a few tenths of an eV or, in the widest, by over 2 eV, so levels may lie further from one edge or both than is given, and one just inside the true gap may be missed.", "The remaining notes are on the crystal's structure and ground state.", "The crystal's relaxation began in space group C2/m with 5 atoms in the primitive cell, and ended within 0.03 Å of the higher symmetry of space group I4/mmm.", "The crystal lies 46 meV per atom above another structure of this formula, one from the Materials Project in space group P1."]}, "run_times": {"this_property": ["Our DFT code, r²SCAN single point, 2 runs (5 atoms): 4 s (128 k-points) and 6 s (512 k-points) on 4 vCPUs (AMD EPYC).", "Our DFT code, HSE06 single point with band energies (5 atoms, 128 k-points, bands at 5 k-points): 42 s on 16 vCPUs (AMD EPYC).", "Our DFT code, r²SCAN single point with band energies (5 atoms, 243 k-points, bands at 4 k-points): 5 s on 4 vCPUs (AMD EPYC).", "Our DFT code, r²SCAN DFPT Γ-point phonons, permittivity and Born charges with their ground state (5 atoms, 192 k-points, 768-point k-mesh for the field's response in a reduced basis, 2,160-point k-mesh for the sum of the electric susceptibility): 2.3 min on 16 vCPUs (AMD EPYC).", "pydefect, finite-size charge corrections, 11 runs: 2 to 4 s each on 4 vCPUs, summing to 28 s.", "Its runs, timed or not, include those on the perfect crystal, and the semilocal search for the defect's structures."]}}